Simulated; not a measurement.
{"defect": "Y in place of Hf", "place": "2.8 Å from the electrode's outer plane at interface 1", "stack": "monoclinic HfO₂(010) between TiN(001) electrodes", "series": ["Y in place of the oxide's cation, in a stack of monoclinic HfO₂(010) between TiN(001) electrodes, by its depth", "Impurities in place of the oxide's cation at interface 1, in a stack of monoclinic HfO₂(010) between TiN(001) electrodes, by the element", "Y in place of the oxide's cation at the interface, for monoclinic HfO₂ between electrodes, by the electrode"], "model": "The clean cell has 288 atoms and an area of 107 Å², with sides of 10.6 and 10.7 Å. It repeats the electrode and the oxide with no vacuum, so it's a shorted capacitor with two interfaces, whose outer planes of metal are 21.5 Å apart. The electrode is 5 atomic planes of rock-salt TiN(001). It's strained by +2.5% and −3.0% in the plane, to fit the oxide, which has r²SCAN's lattice. The oxide has its exact formula, with no further oxygen for the electrode. From interface 1 to 2, its planes of 8 cations have 12, 12, 16, 16, 16, 16, 13 and 11 O atoms before, between and after them. The electrode has drawn O outwards, so that the oxide's outer layers are rebuilt and have O vacancies of their own. The learned potential PET-MAD annealed its faces from 2200 K, with springs that kept the electrode whole and the layers from mixing. r²SCAN took the lowest of 3 such stacks, tried 14 local disturbances on it (none of the last round lowered it by over 0.06 eV), and relaxed its atoms and period. It is one model, and a real interface has many structures. ", "method": "Plane-wave PAW DFT, with waves that fade out about a cutoff of 510 eV and end at 561, a shifted 2×2×1 k-mesh and 0.2 eV of Gaussian smearing, extrapolated to none. The meta-GGA r²SCAN relaxed all the atoms. The screened hybrid HSE06, the meta-GGA LAK and the GGA PBEsol are single points on its structures. Each functional's last run had a search for lower electronic states, and a free spin unless a note says otherwise. A hybrid gives the oxide the widest gap of these, and is the least suited to the metal. The learned potential PET-MAD relaxed 12 starts at this site. r²SCAN relaxed 4 of the resulting forms. Before r²SCAN's lowest form was chosen, another learned potential relaxed 64 distortions of the best so far, which gave no new form to try. The lattice is the clean stack's. Every formation energy includes r²SCAN's step to a 4×4×1 mesh, which is +0.01 eV. The oxide's band edges are its bulk's in the same functional, lined up by the potential at its inner atoms. The cell is neutral, so any charge on the defect comes from the electrodes, whose Fermi level sets it. Every value is for this cell's 9.4 × 10¹³ defects per cm², with no correction to a lone defect. Inside the oxide that density favours smaller charges, lowers a positive defect's levels and raises a negative one's. No value has vibrations or temperature.", "known_errors": "Against 10 measured barriers for electrons, in stacks with stoichiometric interfaces, HSE06 was 1.34 eV off on average (42% of their size), mostly too low. That failed our check, as it did no better between like cases than predicting no change. Against 8 measured barriers for electrons, in stacks with oxidised interfaces, HSE06 was 0.80 eV off on average (25% of their size), mostly too low. That failed our check, as it did no better between like cases than predicting no change. A defect's shift of the barrier had the measured sign in 9 of 9 cases in HSE06, as a median over sites, though 7 of those medians were under 0.1 eV. No formation energy or size of a shift was checked. Where this model's barriers differ from a real gate's, a defect inside the oxide can take another charge there, and its energy differs by about its charge times that. In r²SCAN, doubling the cell's area (at one k-point) lowered the formation energies of charged defects inside the oxide by 0.07 to 0.21 eV in HfO₂ (four cases, averaging 3.5% of their mean size) and by 0.4 to 0.5 eV in SiO₂ (three, 23%). It moved two in amorphous Al₂O₃ by −0.1 and +0.7 eV, the second of which had rebuilt the small cell's glass, and two at an interface by up to 0.06 eV. A harder search, from other random starts, agreed within 0.02 eV in 22 of 23 sampled cases, and lowered one O vacancy in a glass by 1.4 eV (23%). Both used only PET-MAD. Further starts from another learned potential lowered 5 of 50 cases by over 0.1 eV, by a median of 0.4 eV (19%) and up to 4.8, and the method says whether this case had those. No search annealed, so a lower form can still be missed, above all in a glass.", "notes": ["The clean oxide has filled states of its own in its gap, 0.6 eV under the Fermi level in r²SCAN."], "conventions": "A formation energy exchanges atoms with hcp Y and hcp Hf. A solid element has its r²SCAN structure and no spin, and a hybrid's energy for a metal is a doubtful zero. Edges and peaks count from the Fermi level, and the near atoms' places from the defect, with z rising through the oxide from interface 1 to 2. The barrier runs from the Fermi level to the oxide's conduction edge. The bands' shift fades towards a far electrode because the two are shorted. The barrier's shift follows that of the bands back to the nearer interface, and a positive one raises the electrode's effective work function. A peak is one in the density of Kohn–Sham states on the oxide's atoms near the defect, between −5 and +2.8 eV, and isn't a charge transition level. An orbital of both spins that lay wholly on those atoms would count as two states.", "the_site_in_the_clean_stack_in_r²SCAN": [{"atom": "Hf136", "bonds_angstrom": ["O 1.96", "O 2.08", "O 2.11", "O 2.16", "O 2.21", "O 2.25", "O 2.78"], "bader_charge": 2.73}], "formation_energy_eV": {"HSE06": -1.06, "LAK": -0.88, "r²SCAN": -1.0, "PBEsol": -0.96}, "shift_of_that_barrier_eV": {"HSE06": 0.28, "LAK": 0.26, "r²SCAN": 0.25, "PBEsol": 0.21}, "agreement_of_the_functionals": {"formation_energy": "the same sign in all, with a spread of 0.18 eV, or 18% of its mean size", "shift_of_the_barrier": "the same sign in all, with a spread of 0.07 eV, or 28% of its mean size"}, "relaxed_structure": {"r²SCAN": {"bonds_angstrom": {"Y289": {"O128": 2.1, "O141": 2.25, "O140": 2.28, "O123": 2.3, "O146": 2.32, "O151": 2.39, "O126": 2.67, "N102": 2.86}}, "new_bonds_between_host_atoms_angstrom": {"O140–Hf158": 2.26}, "largest_move_of_a_host_atom_angstrom": {"within 5 Å": 0.71, "beyond": 0.1}, "near_atoms_angstrom": {"Y289": [0.0, 0.0, 0.0], "O128": [-0.02, -1.89, -0.91], "O141": [1.06, 1.22, 1.55], "O140": [-1.43, 0.14, 1.76], "O123": [2.17, 0.21, -0.74], "O146": [-1.85, 1.18, -0.73], "O151": [0.94, -1.45, 1.65], "O126": [0.62, 2.49, -0.76], "N102": [0.3, 0.43, -2.82], "Hf129": [2.5, 2.09, 0.05], "Ti114": [0.01, -1.64, -2.89], "Hf155": [2.22, -0.15, 2.58], "Hf134": [-1.22, 3.17, -0.43], "Hf158": [-0.47, 1.83, 2.91], "Ti118": [-1.71, 0.85, -2.9], "Ti113": [2.35, 0.01, -2.62], "O138": [-1.21, 3.07, 1.55]}}}, "other_minima_without_the_electronic_search": {"r²SCAN": [{"eV_higher": 0.11, "bonded_to": "seven O and one N"}]}, "electrons": {"HSE06": {"oxide_edges_nearest_the_defect_in_the_clean_stack_eV": {"valence": -4.67}, "those_edges_as_the_layer_of_defects_shifts_them_eV": {"valence": -4.48, "conduction": 1.2}, "peaks_that_it_adds_in_that_gap": "none found", "bader_electrons_gained_by_the_electrode": -0.43, "bader_charges": {"Y289": 2.27, "O128": -1.33, "O141": -1.38, "O140": -1.37, "O123": -1.31, "O146": -1.41, "O151": -1.35}, "their_changes_from_the_clean_stack": {"O128": 0.0, "O141": 0.01, "O140": -0.03, "O123": 0.04, "O146": 0.01, "O151": 0.0}, "spin_on_the_near_atoms_muB": 0.0, "shift_of_the_oxide's_bands_eV_by_distance_from_that_interface": {"6 Å": 0.19, "9 Å": 0.2, "11 Å": 0.16, "14 Å": 0.12, "17 Å": 0.08}}, "LAK": {"oxide_edges_nearest_the_defect_in_the_clean_stack_eV": {"valence": -3.98}, "those_edges_as_the_layer_of_defects_shifts_them_eV": {"valence": -3.8, "conduction": 1.0}, "peaks_that_it_adds_in_that_gap": "none found", "bader_electrons_gained_by_the_electrode": -0.44, "bader_charges": {"Y289": 2.26, "O128": -1.33, "O141": -1.38, "O140": -1.37, "O123": -1.31, "O146": -1.41, "O151": -1.35}, "their_changes_from_the_clean_stack": {"O128": 0.0, "O141": 0.01, "O140": -0.03, "O123": 0.04, "O146": 0.01, "O151": 0.0}, "spin_on_the_near_atoms_muB": 0.0, "shift_of_the_oxide's_bands_eV_by_distance_from_that_interface": {"6 Å": 0.17, "9 Å": 0.18, "11 Å": 0.15, "14 Å": 0.11, "17 Å": 0.08}}, "r²SCAN": {"oxide_edges_nearest_the_defect_in_the_clean_stack_eV": {"valence": -3.81}, "those_edges_as_the_layer_of_defects_shifts_them_eV": {"valence": -3.65, "conduction": 0.93}, "peaks_that_it_adds_in_that_gap": "none found", "bader_electrons_gained_by_the_electrode": -0.41, "bader_charges": {"Y289": 2.24, "O128": -1.31, "O141": -1.35, "O140": -1.35, "O123": -1.28, "O146": -1.38, "O151": -1.33}, "their_changes_from_the_clean_stack": {"O128": 0.0, "O141": 0.01, "O140": -0.03, "O123": 0.04, "O146": 0.01, "O151": -0.01}, "spin_on_the_near_atoms_muB": 0.0, "shift_of_the_oxide's_bands_eV_by_distance_from_that_interface": {"6 Å": 0.16, "9 Å": 0.17, "11 Å": 0.14, "14 Å": 0.1, "17 Å": 0.07}}, "PBEsol": {"oxide_edges_nearest_the_defect_in_the_clean_stack_eV": {"valence": -3.33}, "those_edges_as_the_layer_of_defects_shifts_them_eV": {"valence": -3.19, "conduction": 0.78}, "peaks_that_it_adds_in_that_gap": "none found", "bader_electrons_gained_by_the_electrode": -0.36, "bader_charges": {"Y289": 2.17, "O128": -1.25, "O141": -1.3, "O140": -1.29, "O123": -1.22, "O146": -1.33, "O151": -1.27}, "their_changes_from_the_clean_stack": {"O128": 0.0, "O141": 0.01, "O140": -0.04, "O123": 0.04, "O146": 0.01, "O151": 0.0}, "spin_on_the_near_atoms_muB": 0.0, "shift_of_the_oxide's_bands_eV_by_distance_from_that_interface": {"6 Å": 0.13, "9 Å": 0.14, "11 Å": 0.12, "14 Å": 0.09, "17 Å": 0.06}}}, "run_times": ["search of the defect's forms with the learned potential PET-MAD (288 atoms): 260 s on 16 vCPUs (AMD EPYC).", "relaxation with r²SCAN, 5 runs (288 atoms): 193 to 1,042 s each on 16 vCPUs (AMD EPYC, AMD EPYC 9755, Intel Xeon).", "single point with r²SCAN, 4 runs (288 atoms): 371 to 1,657 s each on 32 vCPUs (AMD EPYC, AMD EPYC 9755).", "relaxations with a learned potential, and not DFT (288 atoms): 7 s on one shared H100.", "single point with HSE06 (288 atoms): 215 s on one H200.", "run in the DFT code that needed a larger machine (288 atoms): 3,819 s on 60 vCPUs (Intel Xeon).", "single point with HSE06 (288 atoms): 215 s on one H100.", "single point with LAK, 2 runs (288 atoms): 1,003 to 1,644 s each on 32 vCPUs (AMD EPYC 9755, Intel Xeon).", "single point with PBEsol, 2 runs (288 atoms): 452 to 1,362 s each on 32 vCPUs (AMD EPYC, AMD EPYC 9755)."]}